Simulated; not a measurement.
{"material": "ZrSi₂ on ZnTe(001)", "family": "semiconductors under one contact", "design": {"semiconductor": "ZnTe", "face": "(001)", "contact": "ZrSi2"}, "name": "ZrSi₂ on ZnTe(001)", "semiconductor": "ZnTe", "semiconductor_face": "(001)", "contact": "ZrSi2", "contact_structure": "C49", "contact_space_group": "Cmcm", "spin": "none, so any magnetic order is left out", "terminating_element": null, "segregated_element": null, "method": "Periodic cells of alternating semiconductor and contact, each with two interfaces and its own orientation of the contact, which takes the strain. The learned potential PET-MAD chose each cell's endings and arrangement. Our DFT code then relaxed all but the semiconductor's middle in r²SCAN (PAW, 480 eV). A barrier joins r²SCAN's Fermi level to the bulk's HSE06 band edges through the electrostatic potential in that middle, with spin–orbit coupling in the valence edge. It and the interface energy are means of the cell's two interfaces. The interface energy is against the bulk semiconductor and the strained contact, whose strain energy is the learned potential's, at the chemical potentials given, which are in the middle of any range that is left free, and against the pure element for any added atoms. That with no reservoir has each cell at the potentials that favour it least, of those that the two crystals allow. A relaxation has settled once its forces are under 0.12 eV/Å and the next step promises under 0.03 eV, or once they are under 0.35 eV/Å and two steps have gained under 0.03 eV.", "check_against_measurements": {"summary": "The calculated electron barriers were compared with 84 published values, for cleanly laid metals and a few silicides on 16 semiconductors, and their difference between two semiconductors under one contact was 0.42 eV off (root mean square), or 0.38 eV without two partly finished cases. Diamond, SiC, GaN and ZnO were then set aside, as their barriers had been 0.6 to 1.2 eV off in separate checks of changing the contact, and on the other eleven it was 0.30 eV off, against 0.58 eV for predicting none, with barriers that were 0.16 eV too low on average, and nearly 0.4 eV on ZnS, ZnTe and CdTe. The difference between two contacts on one III–V crystal was worse than predicting none, and so was that between two nitrides or other such compounds on Si or Ge. On Ge, counting a later comparison, six of the seven contacts that were calculated under 0.35 eV measure 0.49 to 0.60. The ordered alloys, InAs, GaSb, AlSb, AlP, BP, BAs, BeTe, CdSe, the polar faces of CdS, compound contacts on any of these but Si and Ge, hole barriers, interface energies and the effect of changing the face are unchecked.", "properties": {"electron barrier": {"bar": "missed, with an error in a change of 0.42 eV, against a bar of 0.40 and 1.50 for predicting no change, once two partly finished cases are counted", "least_change_taken_as_resolved": "0.45 eV"}}, "failed": {"a barrier's change between two contacts on one III–V crystal": "an error in a change of 0.22 eV, against a bar of 0.40 and 0.17 for predicting no change", "a barrier's change between two nitrides or other such compounds on Si or Ge": "an error in a change of 0.36 eV, against a bar of 0.40 and 0.26 for predicting no change"}}, "notes": ["with one cell, the barrier is that of the arrangement found, and another search could give a different one", "every interface is clean and at 0 K; the search lets the outer 3 to 4 Å of each crystal mix, which for a reactive metal can take up most or all of the contact, as that may be only 11 Å thick", "the search is short and can miss the lowest arrangement, and the barriers have no image lowering or band bending", "the k-mesh is shifted to leave out the zone's centre, so states at a band's very edge aren't sampled; a negative barrier means that the Fermi level lies in the band, and its size is rough", "VASP supplied the band edges' small steps from the k-mesh to the true extrema, and the spin–orbit shift"], "caution": "Some of these results are doubtful; see the notes after them.", "electron_barrier_eV": 0.62, "hole_barrier_eV": 1.34, "hse06_band_gap_eV": 1.96, "interface_energy_J_per_m2": 0.23, "interface_energy_with_no_reservoir_J_per_m2": 1.34, "values_are": "means over the cells", "cells_without_a_result": 0, "barrier_standard_error_eV": 0.41, "barrier_standard_error_is": "from the difference between a cell's two interfaces", "chemical_potentials_against_the_elements_eV": {"Zn": -0.57, "Te": -0.57, "Zr": -0.99, "Si": -0.5}, "cells": [{"contact_face": "(010)", "contact_strains_percent": [5.5, 4.9], "area_angstrom2": 74.8, "formula": "Si40Te33Zn27Zr27", "electron_barrier_eV": 0.62, "hole_barrier_eV": 1.34, "interface_energy_J_per_m2": 0.23, "rough_electron_barriers_at_the_semiconductors_upper_and_lower_faces_from_the_field_in_its_middle_eV": [1.03, 0.21], "k_mesh": [4, 4, 1], "largest_force_eV_per_angstrom": 0.103, "relaxation_settled": true, "thickest_mixed_layer_angstrom": 0.0, "contact_atoms": 67, "contact_atoms_over_3.6_angstrom_from_the_semiconductors": 53, "structure_from_the_learned_potential": {"lattice_angstrom": [[8.647, 0.0, 0.0], [0.0, 8.647, 0.0], [-1.456, 2.464, 40.195]], "species": ["Zr", "Zr", "Zr", "Zr", "Zr", "Si", "Si", "Si", "Si", "Si", "Si", "Si", "Si", "Si", "Si", "Zr", "Zr", "Zr", "Zr", "Zr", "Zr", "Zr", "Te", "Te", "Te", "Te", "Zn", "Zn", "Zn", "Zn", "Te", "Te", "Te", "Te", "Zn", "Zn", "Zn", "Zn", "Te", "Te", "Te", "Te", "Zn", "Zn", "Zn", "Zn", "Te", "Te", "Te", "Te", "Zn", "Zn", "Zn", "Zn", "Te", "Te", "Te", "Te", "Zn", "Zn", "Zn", "Zn", "Te", "Te", "Te", "Te", "Zn", "Zn", "Zn", "Zn", "Te", "Te", "Te", "Te", "Zn", "Zn", "Zn", "Te", "Te", "Te", "Te", "Te", "Zr", "Zr", "Zr", "Zr", "Zr", "Si", "Si", "Si", "Si", "Si", "Si", "Si", "Si", "Si", "Si", "Zr", "Zr", "Zr", "Zr", "Zr", "Si", "Si", "Si", "Si", "Si", "Si", "Si", "Si", "Si", "Si", "Zr", "Zr", "Zr", "Zr", "Zr", "Si", "Si", "Si", "Si", "Si", "Si", "Si", "Si", "Si", "Si"], "cartesian_positions_angstrom": [[2.15, 2.17, -15.459], [7.346, 0.426, -15.46], [5.601, 3.912, -15.46], [3.858, 7.359, -15.453], [0.443, 5.626, -15.454], [8.201, 2.999, -14.713], [4.745, 1.342, -14.715], [6.472, 6.493, -14.721], [1.292, 8.209, -14.636], [3.007, 4.781, -14.631], [3.071, 0.47, -13.191], [1.228, 3.876, -13.187], [6.475, 2.174, -13.156], [8.238, 7.293, -13.114], [4.709, 5.701, -13.106], [5.716, 8.205, -12.67], [7.237, 4.791, -12.667], [3.829, 3.12, -12.589], [0.478, 1.222, -12.586], [2.15, 6.497, -12.427], [8.173, 6.761, -10.428], [4.769, 6.258, -10.419], [1.905, 8.58, -10.167], [2.419, 4.391, -10.167], [6.172, 0.204, -9.903], [6.786, 4.169, -9.896], [0.324, 4.365, -8.403], [3.999, -0.046, -8.398], [4.436, 4.216, -8.399], [8.523, 0.107, -8.394], [4.331, 6.437, -6.926], [4.289, 2.106, -6.906], [-0.002, 6.526, -6.927], [0.031, 2.217, -6.906], [6.486, 2.162, -5.35], [6.486, 6.486, -5.35], [2.162, 2.162, -5.35], [2.162, 6.486, -5.35], [6.486, 4.324, -3.822], [6.486, 8.647, -3.822], [2.162, 4.324, -3.822], [2.162, 8.647, -3.822], [0.0, 0.0, -2.293], [0.0, 4.324, -2.293], [4.324, 0.0, -2.293], [4.324, 4.324, -2.293], [0.0, 2.162, -0.764], [0.0, 6.486, -0.764], [4.324, 2.162, -0.764], [4.324, 6.486, -0.764], [2.162, 6.486, 0.764], [2.162, 2.162, 0.764], [6.486, 6.486, 0.764], [6.486, 2.162, 0.764], [2.162, 8.647, 2.293], [2.162, 4.324, 2.293], [6.486, 8.647, 2.293], [6.486, 4.324, 2.293], [4.324, 4.324, 3.822], [4.324, 0.0, 3.822], [8.647, 4.324, 3.822], [8.647, 0.0, 3.822], [4.324, 6.486, 5.35], [4.324, 2.162, 5.35], [8.647, 6.486, 5.35], [8.647, 2.162, 5.35], [6.484, 1.95, 6.896], [6.49, 6.534, 6.881], [2.169, 2.12, 6.859], [2.163, 6.688, 6.844], [1.753, 0.084, 8.437], [6.778, 4.236, 8.35], [2.299, 4.435, 8.35], [6.467, 8.541, 8.578], [4.062, 8.496, 9.434], [4.555, 4.409, 9.604], [0.243, 4.459, 10.02], [8.477, 6.326, 11.984], [3.355, 8.088, 12.07], [1.502, 2.9, 12.042], [6.745, 1.207, 12.11], [4.97, 4.643, 12.156], [0.675, 0.321, 13.352], [5.909, 7.254, 13.379], [4.16, 2.027, 13.38], [2.383, 5.494, 13.388], [7.616, 3.758, 13.392], [2.408, 1.171, 15.414], [4.148, 6.365, 15.42], [1.552, 7.239, 15.42], [7.622, 8.087, 15.426], [3.277, 3.769, 15.43], [6.742, 5.501, 15.432], [0.681, 4.627, 15.438], [5.02, 0.311, 15.436], [5.866, 2.906, 15.438], [8.482, 2.037, 15.436], [1.559, 2.899, 17.555], [5.01, 4.636, 17.553], [3.282, 8.091, 17.548], [8.472, 6.364, 17.554], [6.746, 1.174, 17.554], [2.418, 5.498, 18.293], [5.879, 7.229, 18.294], [4.15, 2.037, 18.294], [0.692, 0.308, 18.297], [7.608, 3.769, 18.293], [0.69, 4.636, 19.799], [4.149, 6.366, 19.797], [2.421, 1.176, 19.799], [7.609, 8.094, 19.799], [5.879, 2.906, 19.798], [1.556, 7.23, 20.537], [5.014, 0.311, 20.542], [3.285, 3.772, 20.543], [8.474, 2.04, 20.536], [6.744, 5.499, 20.543], [8.47, 6.36, 22.631], [3.278, 8.101, 22.628], [1.555, 2.902, 22.63], [6.747, 1.161, 22.627], [5.012, 4.632, 22.635], [2.422, 5.507, 22.652], [5.886, 7.228, 22.65], [4.148, 2.045, 22.65], [0.694, 0.314, 22.644], [7.613, 3.766, 22.652]]}, "structure_relaxed_in_r2scan": {"lattice_angstrom": [[8.647, 0.0, 0.0], [0.0, 8.647, 0.0], [-1.462, 2.462, 40.212]], "species": ["Zr", "Zr", "Zr", "Zr", "Zr", "Si", "Si", "Si", "Si", "Si", "Si", "Si", "Si", "Si", "Si", "Zr", "Zr", "Zr", "Zr", "Zr", "Zr", "Zr", "Te", "Te", "Te", "Te", "Zn", "Zn", "Zn", "Zn", "Te", "Te", "Te", "Te", "Zn", "Zn", "Zn", "Zn", "Te", "Te", "Te", "Te", "Zn", "Zn", "Zn", "Zn", "Te", "Te", "Te", "Te", "Zn", "Zn", "Zn", "Zn", "Te", "Te", "Te", "Te", "Zn", "Zn", "Zn", "Zn", "Te", "Te", "Te", "Te", "Zn", "Zn", "Zn", "Zn", "Te", "Te", "Te", "Te", "Zn", "Zn", "Zn", "Te", "Te", "Te", "Te", "Te", "Zr", "Zr", "Zr", "Zr", "Zr", "Si", "Si", "Si", "Si", "Si", "Si", "Si", "Si", "Si", "Si", "Zr", "Zr", "Zr", "Zr", "Zr", "Si", "Si", "Si", "Si", "Si", "Si", "Si", "Si", "Si", "Si", "Zr", "Zr", "Zr", "Zr", "Zr", "Si", "Si", "Si", "Si", "Si", "Si", "Si", "Si", "Si", "Si"], "cartesian_positions_angstrom": [[2.152, 2.172, -15.478], [7.359, 0.431, -15.491], [5.594, 3.914, -15.491], [3.869, 7.346, -15.476], [0.435, 5.647, -15.476], [8.188, 3.012, -14.746], [4.765, 1.333, -14.747], [6.475, 6.496, -14.695], [1.278, 8.202, -14.651], [3.026, 4.79, -14.651], [3.076, 0.458, -13.207], [1.229, 3.885, -13.204], [6.476, 2.172, -13.172], [8.222, 7.314, -13.108], [4.73, 5.677, -13.104], [5.687, 8.197, -12.679], [7.267, 4.794, -12.68], [3.824, 3.079, -12.624], [0.48, 1.263, -12.622], [2.151, 6.495, -12.47], [8.127, 6.773, -10.414], [4.826, 6.23, -10.41], [1.943, 8.517, -10.183], [2.374, 4.462, -10.183], [6.086, 0.244, -9.902], [6.873, 4.117, -9.898], [0.337, 4.392, -8.365], [3.983, -0.058, -8.364], [4.441, 4.224, -8.448], [8.521, 0.117, -8.449], [4.323, 6.43, -6.876], [4.286, 2.132, -6.892], [-0.0, 6.55, -6.878], [0.035, 2.203, -6.891], [6.486, 2.162, -5.35], [6.486, 6.486, -5.35], [2.162, 2.162, -5.35], [2.162, 6.486, -5.35], [6.486, 4.324, -3.822], [6.486, 8.647, -3.822], [2.162, 4.324, -3.822], [2.162, 8.647, -3.822], [0.0, 0.0, -2.293], [0.0, 4.324, -2.293], [4.324, 0.0, -2.293], [4.324, 4.324, -2.293], [0.0, 2.162, -0.764], [0.0, 6.486, -0.764], [4.324, 2.162, -0.764], [4.324, 6.486, -0.764], [2.162, 6.486, 0.764], [2.162, 2.162, 0.764], [6.486, 6.486, 0.764], [6.486, 2.162, 0.764], [2.162, 8.647, 2.293], [2.162, 4.324, 2.293], [6.486, 8.647, 2.293], [6.486, 4.324, 2.293], [4.324, 4.324, 3.822], [4.324, 0.0, 3.822], [8.647, 4.324, 3.822], [8.647, 0.0, 3.822], [4.324, 6.486, 5.35], [4.324, 2.162, 5.35], [8.647, 6.486, 5.35], [8.647, 2.162, 5.35], [6.478, 1.948, 6.914], [6.485, 6.526, 6.898], [2.173, 2.128, 6.88], [2.166, 6.676, 6.863], [1.772, 0.081, 8.424], [6.765, 4.232, 8.354], [2.275, 4.435, 8.373], [6.474, 8.538, 8.563], [4.072, 8.495, 9.482], [4.545, 4.416, 9.62], [0.217, 4.429, 10.078], [8.481, 6.326, 11.987], [3.364, 8.097, 12.07], [1.506, 2.896, 12.041], [6.753, 1.212, 12.101], [4.967, 4.641, 12.156], [0.67, 0.329, 13.393], [5.91, 7.261, 13.405], [4.166, 2.024, 13.411], [2.383, 5.486, 13.41], [7.622, 3.758, 13.406], [2.41, 1.179, 15.42], [4.148, 6.366, 15.423], [1.556, 7.243, 15.422], [7.62, 8.089, 15.431], [3.269, 3.763, 15.438], [6.736, 5.505, 15.43], [0.69, 4.625, 15.441], [5.03, 0.313, 15.447], [5.876, 2.904, 15.438], [8.485, 2.039, 15.447], [1.554, 2.904, 17.559], [5.01, 4.634, 17.55], [3.287, 8.094, 17.547], [8.473, 6.363, 17.552], [6.75, 1.177, 17.554], [2.419, 5.5, 18.271], [5.879, 7.226, 18.271], [4.15, 2.042, 18.273], [0.693, 0.307, 18.272], [7.606, 3.773, 18.275], [0.69, 4.637, 19.812], [4.147, 6.363, 19.809], [2.421, 1.174, 19.813], [7.609, 8.092, 19.811], [5.879, 2.907, 19.811], [1.555, 7.23, 20.531], [5.015, 0.31, 20.529], [3.282, 3.766, 20.538], [8.474, 2.038, 20.529], [6.743, 5.504, 20.538], [8.482, 6.361, 22.636], [3.283, 8.096, 22.627], [1.543, 2.905, 22.634], [6.742, 1.171, 22.625], [5.012, 4.634, 22.635], [2.415, 5.504, 22.649], [5.874, 7.222, 22.644], [4.157, 2.047, 22.643], [0.692, 0.312, 22.648], [7.616, 3.769, 22.649]]}}], "notes_on_the_results": {"notes": ["in cell 1 the two interfaces together are rich in the semiconductor's anions, as the search could choose among a face's endings and add atoms; a real contact with fewer to draw on could have another barrier", "the search could add or remove atoms at the chemical potentials given, as if from a reservoir, and the interface energy includes what that gained; had the two crystals been their only source, with pure elements left over, the same cells would give 1.34 J/m², or less if those elements reacted in turn", "the calculated gap is 0.2 to 0.4 eV narrower than the measured one"]}, "run_times": ["structure search with the learned potential PET-MAD (127 atoms): 1,030 s on 16 vCPUs (AMD EPYC).", "r²SCAN relaxation in our DFT code (127 atoms): 177 s on 16 vCPUs (AMD EPYC).", "r²SCAN single point in our DFT code (127 atoms): 953 s on 16 vCPUs (AMD EPYC)."]}